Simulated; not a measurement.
{"material": "Pd₂Ge on GaN(0001)", "family": "contacts to nitride semiconductors", "design": {"semiconductor": "GaN", "face": "(0001)", "contact": "Pd2Ge"}, "name": "Pd₂Ge on GaN(0001)", "semiconductor": "GaN", "semiconductor_face": "(0001)", "contact": "Pd2Ge", "contact_structure": "Fe₂P type", "contact_space_group": "P-62m", "spin": "none, so any magnetic order is left out", "terminating_element": null, "segregated_element": null, "method": "Periodic cells of alternating semiconductor and contact, each with two interfaces and its own orientation of the contact, which takes the strain. The learned potential PET-MAD chose each cell's endings and arrangement. Our DFT code then relaxed all but the semiconductor's middle in r²SCAN (PAW, 480 eV). A barrier joins r²SCAN's Fermi level to the bulk's HSE06 band edges through the electrostatic potential in that middle, with spin–orbit coupling in the valence edge. It is the named face's, and the interface energy is the mean of that face's and the opposite one's. The interface energy is against the bulk semiconductor and the strained contact, whose strain energy is the learned potential's, at the chemical potentials given, which are in the middle of any range that is left free, and against the pure element for any added atoms. That with no reservoir has each cell at the potentials that favour it least, of those that the two crystals allow. A relaxation has settled once its forces are under 0.12 eV/Å and the next step promises under 0.03 eV, or once they are under 0.35 eV/Å and two steps have gained under 0.03 eV.", "check_against_measurements": {"summary": "This method failed its comparison with measurements on such contacts. Against published electron barriers of 13 contacts on GaN and AlN, it was 1.16 eV off (root mean square), though studies of n-type and p-type layers differ by more than that among themselves. Within one study, the difference between two contacts was 1.00 eV off, which is worse than the 0.42 eV of predicting none. AlGaN₂, BN, most compounds and interface energies are unchecked. That comparison came before the search was made to favour stoichiometric faces, and a rerun of most of its cases was still worse than predicting none. The calculated gaps of GaN and AlN are 3.15 and 5.61 eV, against a measured 3.43 (Liu et al., MRS Proceedings) and 6.02 (Physical Review B 82, 075208, 2010). So these values are this method's, and aren't known to be a real contact's.", "properties": {}}, "notes": ["on this polar face the barrier is rough, as the potential's slope in the semiconductor's middle is followed in a straight line to the face", "every interface is clean and at 0 K; the search lets the outer 3 to 4 Å of each crystal mix, which for a reactive metal can take up most or all of the contact, as that may be only 11 Å thick", "the search is short and can miss the lowest arrangement, and the barriers have no image lowering or band bending", "the k-mesh is shifted to leave out the zone's centre, so states at a band's very edge aren't sampled; a negative barrier means that the Fermi level lies in the band, and its size is rough", "VASP supplied the band edges' small steps from the k-mesh to the true extrema, and the spin–orbit shift", "in choosing the cells, any more or less N than a stoichiometric face has was priced at whichever end of the semiconductor's range of chemical potentials favours it least", "the search could add or remove outer atoms, so the element that meets the contact needn't be the one that usually ends this face"], "electron_barrier_eV": 1.34, "hole_barrier_eV": 1.81, "hse06_band_gap_eV": 3.15, "interface_energy_J_per_m2": 1.85, "interface_energy_with_no_reservoir_J_per_m2": 1.87, "values_are": "means over the cells", "cells_without_a_result": 0, "barrier_standard_error_eV": 0.19, "barrier_standard_error_is": "from the 0.27 eV by which such a contact's cells usually scatter", "chemical_potentials_against_the_elements_eV": {"Ga": -0.65, "N": -0.65, "Pd": -0.4, "Ge": -0.8}, "cells": [{"contact_face": "(0001)", "contact_strains_percent": [-4.6, -4.6], "area_angstrom2": 35.2, "formula": "Ga36Ge12N36Pd24", "electron_barrier_eV": 1.38, "hole_barrier_eV": 1.77, "interface_energy_J_per_m2": 1.8, "rough_electron_barrier_at_the_opposite_face_eV": 2.2, "k_mesh": [6, 6, 1], "largest_force_eV_per_angstrom": 0.076, "relaxation_settled": true, "thickest_mixed_layer_angstrom": 0.0, "contact_atoms": 36, "contact_atoms_over_3.6_angstrom_from_the_semiconductors": 27, "structure_from_the_learned_potential": {"lattice_angstrom": [[6.377, 0.0, 0.0], [-3.188, 5.523, 0.0], [2.251, -2.435, 39.104]], "species": ["Pd", "Pd", "Pd", "Ge", "Ge", "Pd", "Pd", "Pd", "Ge", "N", "N", "N", "N", "Ga", "Ga", "Ga", "Ga", "N", "N", "N", "N", "Ga", "Ga", "Ga", "Ga", "N", "N", "N", "N", "Ga", "Ga", "Ga", "Ga", "N", "N", "N", "N", "Ga", "Ga", "Ga", "Ga", "N", "N", "N", "N", "Ga", "Ga", "Ga", "Ga", "N", "N", "N", "N", "Ga", "Ga", "Ga", "Ga", "N", "N", "N", "N", "Ga", "Ga", "Ga", "Ga", "N", "N", "N", "N", "Ga", "Ga", "Ga", "Ga", "N", "N", "N", "N", "Ga", "Ga", "Ga", "Ga", "Pd", "Pd", "Pd", "Ge", "Ge", "Ge", "Pd", "Pd", "Pd", "Ge", "Pd", "Pd", "Ge", "Pd", "Ge", "Pd", "Pd", "Pd", "Ge", "Pd", "Pd", "Ge", "Pd", "Ge", "Pd", "Pd", "Pd"], "cartesian_positions_angstrom": [[2.349, 4.247, -14.587], [-0.062, 2.663, -14.588], [2.511, 1.368, -14.588], [-1.587, 4.6, -14.662], [4.788, 0.92, -13.768], [0.098, 4.809, -12.73], [4.122, 3.039, -12.729], [0.575, 0.436, -12.728], [1.601, 2.76, -12.55], [4.741, 2.772, -10.658], [0.018, 5.478, -10.658], [0.036, 0.035, -10.658], [1.598, 2.762, -10.651], [-1.59, 4.602, -10.048], [3.209, 1.787, -10.064], [-0.051, 1.855, -10.064], [1.638, 4.644, -10.064], [3.183, 1.828, -8.097], [-0.005, 1.854, -8.097], [1.612, 4.602, -8.097], [-1.592, 4.603, -8.076], [0.007, 5.513, -7.465], [0.009, 0.01, -7.465], [4.774, 2.763, -7.464], [1.596, 2.762, -7.471], [0.002, 0.004, -5.505], [4.78, 2.76, -5.505], [0.004, 5.52, -5.505], [1.595, 2.761, -5.51], [1.598, 4.602, -4.873], [3.188, 1.839, -4.873], [-1.593, 4.602, -4.874], [0.0, 1.844, -4.873], [1.594, 4.602, -2.917], [3.188, 1.841, -2.917], [-1.594, 4.602, -2.917], [0.0, 1.841, -2.917], [0.0, 0.0, -2.277], [4.783, 2.761, -2.277], [0.0, 5.522, -2.277], [1.594, 2.761, -2.277], [0.0, 0.0, -0.32], [4.783, 2.761, -0.32], [0.0, 5.522, -0.32], [1.594, 2.761, -0.32], [1.594, 4.602, 0.32], [3.188, 1.841, 0.32], [-1.594, 4.602, 0.32], [0.0, 1.841, 0.32], [1.594, 4.602, 2.277], [3.188, 1.841, 2.277], [-1.594, 4.602, 2.277], [0.0, 1.841, 2.277], [0.0, 0.0, 2.917], [4.783, 2.761, 2.917], [0.0, 5.522, 2.917], [1.594, 2.761, 2.917], [-0.003, 0.002, 4.876], [4.782, 2.761, 4.875], [0.001, 5.521, 4.876], [1.592, 2.758, 4.873], [1.596, 4.596, 5.503], [3.187, 1.842, 5.502], [-1.597, 4.603, 5.5], [-0.001, 1.843, 5.511], [3.188, 1.842, 7.462], [1.598, 4.586, 7.463], [-1.6, 4.607, 7.458], [-0.006, 1.846, 7.479], [3.194, -0.002, 8.065], [6.368, -0.001, 8.087], [4.771, 2.772, 8.092], [1.598, 2.75, 8.116], [0.017, 5.508, 10.006], [3.17, 5.526, 10.055], [4.757, 2.796, 10.067], [1.599, 2.727, 10.097], [-0.045, 1.836, 10.686], [-1.584, 4.655, 10.685], [1.586, 4.591, 10.719], [3.196, 1.788, 10.775], [2.233, 0.346, 12.993], [4.64, 1.741, 13.006], [1.491, 4.42, 13.197], [3.858, 4.043, 13.285], [0.644, 2.164, 13.284], [3.835, 0.359, 14.991], [2.571, 2.512, 15.04], [-0.654, 3.642, 15.048], [0.038, 0.388, 15.06], [0.663, 2.171, 17.006], [2.21, 0.329, 16.941], [1.482, 4.427, 16.898], [3.848, 4.011, 16.97], [4.669, 1.751, 16.942], [3.856, 0.319, 18.825], [2.581, 2.559, 18.848], [-0.633, 3.638, 18.85], [0.036, 0.299, 18.85], [0.662, 2.165, 20.743], [2.207, 0.314, 20.719], [1.494, 4.429, 20.727], [3.852, 4.007, 20.894], [4.663, 1.755, 20.72], [3.851, 0.326, 22.63], [2.523, 2.511, 22.623], [-0.572, 3.603, 22.624], [0.035, 0.38, 22.624]]}, "structure_relaxed_in_r2scan": {"lattice_angstrom": [[6.377, 0.0, 0.0], [-3.188, 5.523, 0.0], [2.219, -2.43, 39.104]], "species": ["Pd", "Pd", "Pd", "Ge", "Ge", "Pd", "Pd", "Pd", "Ge", "N", "N", "N", "N", "Ga", "Ga", "Ga", "Ga", "N", "N", "N", "N", "Ga", "Ga", "Ga", "Ga", "N", "N", "N", "N", "Ga", "Ga", "Ga", "Ga", "N", "N", "N", "N", "Ga", "Ga", "Ga", "Ga", "N", "N", "N", "N", "Ga", "Ga", "Ga", "Ga", "N", "N", "N", "N", "Ga", "Ga", "Ga", "Ga", "N", "N", "N", "N", "Ga", "Ga", "Ga", "Ga", "N", "N", "N", "N", "Ga", "Ga", "Ga", "Ga", "N", "N", "N", "N", "Ga", "Ga", "Ga", "Ga", "Pd", "Pd", "Pd", "Ge", "Ge", "Ge", "Pd", "Pd", "Pd", "Ge", "Pd", "Pd", "Ge", "Pd", "Ge", "Pd", "Pd", "Pd", "Ge", "Pd", "Pd", "Ge", "Pd", "Ge", "Pd", "Pd", "Pd"], "cartesian_positions_angstrom": [[2.339, 4.272, -14.586], [-0.047, 2.643, -14.61], [2.513, 1.395, -14.579], [-1.593, 4.598, -14.701], [4.786, 0.937, -13.79], [0.11, 4.836, -12.758], [4.157, 3.055, -12.733], [0.56, 0.399, -12.731], [1.588, 2.764, -12.547], [4.743, 2.763, -10.66], [0.004, 5.476, -10.664], [0.026, 0.036, -10.65], [1.606, 2.768, -10.663], [-1.598, 4.599, -10.051], [3.211, 1.783, -10.059], [-0.051, 1.852, -10.058], [1.626, 4.651, -10.058], [3.183, 1.826, -8.095], [-0.003, 1.852, -8.095], [1.607, 4.6, -8.095], [-1.595, 4.598, -8.077], [0.002, 5.51, -7.461], [0.008, 0.007, -7.463], [4.774, 2.76, -7.461], [1.597, 2.76, -7.466], [-0.001, 0.004, -5.504], [4.778, 2.76, -5.503], [0.001, 5.52, -5.503], [1.594, 2.762, -5.506], [1.595, 4.603, -4.874], [3.186, 1.839, -4.874], [-1.596, 4.602, -4.875], [-0.002, 1.843, -4.874], [1.594, 4.602, -2.917], [3.188, 1.841, -2.917], [-1.594, 4.602, -2.917], [0.0, 1.841, -2.917], [0.0, 0.0, -2.277], [4.783, 2.761, -2.277], [0.0, 5.522, -2.277], [1.594, 2.761, -2.277], [0.0, 0.0, -0.32], [4.783, 2.761, -0.32], [0.0, 5.522, -0.32], [1.594, 2.761, -0.32], [1.594, 4.602, 0.32], [3.188, 1.841, 0.32], [-1.594, 4.602, 0.32], [0.0, 1.841, 0.32], [1.594, 4.602, 2.277], [3.188, 1.841, 2.277], [-1.594, 4.602, 2.277], [0.0, 1.841, 2.277], [0.0, 0.0, 2.917], [4.783, 2.761, 2.917], [0.0, 5.522, 2.917], [1.594, 2.761, 2.917], [-0.001, 0.004, 4.873], [4.784, 2.763, 4.873], [0.002, 5.523, 4.874], [1.594, 2.758, 4.87], [1.598, 4.597, 5.503], [3.19, 1.843, 5.503], [-1.596, 4.605, 5.501], [0.001, 1.844, 5.511], [3.199, 1.841, 7.457], [1.607, 4.586, 7.456], [-1.594, 4.61, 7.454], [0.006, 1.847, 7.471], [3.204, -0.006, 8.071], [6.375, 0.002, 8.094], [4.784, 2.774, 8.093], [1.611, 2.752, 8.117], [0.036, 5.507, 10.007], [3.175, 5.537, 10.051], [4.779, 2.807, 10.058], [1.622, 2.732, 10.087], [-0.022, 1.849, 10.687], [-1.58, 4.668, 10.702], [1.605, 4.591, 10.757], [3.222, 1.795, 10.761], [2.242, 0.314, 13.009], [4.612, 1.73, 13.04], [1.465, 4.414, 13.24], [3.825, 4.016, 13.231], [0.615, 2.119, 13.3], [3.836, 0.379, 15.019], [2.476, 2.484, 15.086], [-0.668, 3.694, 15.044], [0.046, 0.298, 15.09], [0.655, 2.161, 17.001], [2.211, 0.324, 16.976], [1.461, 4.437, 16.93], [3.824, 4.009, 16.995], [4.673, 1.777, 16.944], [3.866, 0.35, 18.85], [2.548, 2.548, 18.852], [-0.609, 3.659, 18.845], [0.032, 0.274, 18.851], [0.663, 2.159, 20.709], [2.202, 0.305, 20.73], [1.495, 4.444, 20.737], [3.837, 4.002, 20.947], [4.673, 1.784, 20.735], [3.854, 0.361, 22.63], [2.437, 2.477, 22.614], [-0.52, 3.634, 22.606], [0.015, 0.372, 22.632]]}}, {"contact_face": "(10-10)", "contact_strains_percent": [5.3, -4.6], "area_angstrom2": 70.4, "formula": "Ga72Ge27N72Pd53", "electron_barrier_eV": 1.3, "hole_barrier_eV": 1.85, "interface_energy_J_per_m2": 1.89, "rough_electron_barrier_at_the_opposite_face_eV": 2.0, "k_mesh": [4, 2, 1], "largest_force_eV_per_angstrom": 0.112, "relaxation_settled": true, "thickest_mixed_layer_angstrom": 0.0, "contact_atoms": 80, "contact_atoms_over_3.6_angstrom_from_the_semiconductors": 62, "structure_from_the_learned_potential": {"lattice_angstrom": [[6.377, 0.0, 0.0], [0.0, 11.045, 0.0], [-2.262, 0.329, 41.226]], "species": ["Pd", "Pd", "Ge", "Ge", "Ge", "Pd", "Pd", "Pd", "Pd", "Pd", "Pd", "Pd", "Ge", "Ge", "Pd", "Pd", "Ge", "N", "N", "N", "N", "N", "N", "N", "N", "Ga", "Ga", "Ga", "Ga", "Ga", "Ga", "Ga", "Ga", "N", "N", "N", "N", "N", "N", "N", "N", "Ga", "Ga", "Ga", "Ga", "Ga", "Ga", "Ga", "Ga", "N", "N", "N", "N", "N", "N", "N", "N", "Ga", "Ga", "Ga", "Ga", "Ga", "Ga", "Ga", "Ga", "N", "N", "N", "N", "N", "N", "N", "N", "Ga", "Ga", "Ga", "Ga", "Ga", "Ga", "Ga", "Ga", "N", "N", "N", "N", "N", "N", "N", "N", "Ga", "Ga", "Ga", "Ga", "Ga", "Ga", "Ga", "Ga", "N", "N", "N", "N", "N", "N", "N", "N", "Ga", "Ga", "Ga", "Ga", "Ga", "Ga", "Ga", "Ga", "N", "N", "N", "N", "N", "N", "N", "N", "Ga", "Ga", "Ga", "Ga", "Ga", "Ga", "Ga", "Ga", "N", "N", "N", "N", "N", "N", "N", "N", "Ga", "Ga", "Ga", "Ga", "Ga", "Ga", "Ga", "Ga", "N", "N", "N", "N", "N", "N", "N", "N", "Ga", "Ga", "Ga", "Ga", "Ga", "Ga", "Ga", "Ga", "Pd", "Pd", "Ge", "Ge", "Pd", "Pd", "Ge", "Pd", "Pd", "Pd", "Pd", "Pd", "Ge", "Ge", "Ge", "Pd", "Pd", "Pd", "Pd", "Pd", "Pd", "Ge", "Ge", "Ge", "Pd", "Pd", "Pd", "Pd", "Pd", "Pd", "Ge", "Ge", "Ge", "Pd", "Pd", "Pd", "Pd", "Pd", "Pd", "Ge", "Ge", "Ge", "Pd", "Pd", "Pd", "Pd", "Pd", "Pd", "Ge", "Ge", "Ge", "Pd", "Pd", "Pd", "Pd", "Pd", "Pd", "Ge", "Ge", "Ge", "Pd", "Pd", "Pd"], "cartesian_positions_angstrom": [[3.108, 2.885, -15.261], [3.642, 10.809, -15.205], [1.324, 6.903, -14.784], [1.3, 10.716, -14.442], [0.923, 3.978, -14.6], [3.848, 6.915, -14.468], [5.986, 8.77, -14.505], [6.106, 1.723, -14.647], [4.878, 4.252, -13.808], [1.952, 8.445, -12.87], [0.587, 5.755, -12.825], [2.145, 2.958, -12.717], [3.018, 5.363, -12.582], [4.565, 2.085, -12.583], [3.079, 0.032, -12.619], [-0.446, 10.895, -12.694], [4.417, 8.796, -12.579], [4.798, 2.684, -10.74], [3.209, 5.522, -10.702], [1.601, 8.3, -10.704], [4.745, 8.326, -10.74], [0.027, 5.532, -10.706], [6.342, 11.026, -10.589], [1.636, 2.773, -10.625], [3.166, 0.009, -10.519], [0.006, 7.375, -10.153], [4.844, 4.576, -10.151], [0.056, 1.819, -10.078], [3.162, 7.387, -10.068], [1.562, 10.114, -10.059], [1.569, 4.592, -10.029], [3.174, 1.839, -9.967], [4.767, 10.157, -9.96], [4.792, 4.588, -8.163], [6.366, 7.374, -8.152], [3.194, 7.356, -8.116], [6.389, 1.849, -8.099], [1.603, 4.612, -8.084], [1.584, 10.12, -8.073], [3.202, 1.849, -8.033], [4.776, 10.116, -8.03], [6.372, 5.536, -7.499], [1.584, 8.278, -7.479], [0.004, 0.007, -7.45], [3.208, 5.515, -7.482], [1.596, 2.771, -7.446], [4.787, 8.27, -7.456], [4.804, 2.769, -7.457], [3.172, 11.038, -7.437], [0.0, 0.004, -5.494], [3.185, 11.044, -5.486], [1.594, 2.765, -5.495], [6.376, 5.526, -5.53], [4.79, 2.768, -5.502], [3.197, 5.521, -5.522], [1.594, 8.275, -5.516], [4.783, 8.276, -5.504], [4.783, 10.123, -4.87], [1.591, 10.119, -4.87], [6.38, 1.843, -4.865], [4.789, 4.607, -4.872], [3.192, 1.845, -4.87], [1.596, 4.609, -4.879], [6.379, 7.359, -4.872], [3.188, 7.36, -4.874], [4.783, 10.125, -2.917], [1.594, 10.125, -2.917], [6.377, 1.841, -2.917], [4.783, 4.602, -2.917], [3.188, 1.841, -2.917], [1.594, 4.602, -2.917], [6.377, 7.363, -2.917], [3.188, 7.363, -2.917], [0.0, 0.0, -2.277], [3.188, 11.045, -2.277], [1.594, 2.761, -2.277], [6.377, 5.522, -2.277], [4.783, 2.761, -2.277], [3.188, 5.522, -2.277], [1.594, 8.284, -2.277], [4.783, 8.284, -2.277], [0.0, 0.0, -0.32], [3.188, 11.045, -0.32], [1.594, 2.761, -0.32], [6.377, 5.522, -0.32], [4.783, 2.761, -0.32], [3.188, 5.522, -0.32], [1.594, 8.284, -0.32], [4.783, 8.284, -0.32], [4.783, 10.125, 0.32], [1.594, 10.125, 0.32], [6.377, 1.841, 0.32], [4.783, 4.602, 0.32], [3.188, 1.841, 0.32], [1.594, 4.602, 0.32], [6.377, 7.363, 0.32], [3.188, 7.363, 0.32], [4.783, 10.125, 2.277], [1.594, 10.125, 2.277], [6.377, 1.841, 2.277], [4.783, 4.602, 2.277], [3.188, 1.841, 2.277], [1.594, 4.602, 2.277], [6.377, 7.363, 2.277], [3.188, 7.363, 2.277], [0.0, 0.0, 2.917], [3.188, 11.045, 2.917], [1.594, 2.761, 2.917], [6.377, 5.522, 2.917], [4.783, 2.761, 2.917], [3.188, 5.522, 2.917], [1.594, 8.284, 2.917], [4.783, 8.284, 2.917], [0.002, -0.0, 4.877], [3.186, 11.046, 4.881], [1.593, 2.76, 4.879], [6.377, 5.521, 4.871], [4.782, 2.756, 4.876], [3.187, 5.52, 4.876], [1.591, 8.286, 4.875], [4.781, 8.287, 4.873], [4.785, 10.129, 5.505], [1.593, 10.126, 5.513], [6.377, 1.839, 5.51], [4.786, 4.597, 5.497], [3.187, 1.842, 5.513], [1.591, 4.601, 5.506], [6.373, 7.362, 5.494], [3.187, 7.366, 5.496], [4.791, 4.592, 7.453], [3.186, 7.367, 7.453], [6.364, 7.359, 7.45], [4.789, 10.135, 7.467], [6.376, 1.836, 7.474], [3.186, 1.843, 7.483], [1.584, 4.602, 7.473], [1.592, 10.12, 7.485], [1.579, 8.263, 8.075], [3.201, 5.519, 8.053], [4.782, 8.294, 8.075], [3.195, -0.002, 8.095], [1.585, 2.759, 8.1], [6.363, 5.531, 8.092], [6.376, 0.006, 8.114], [4.789, 2.764, 8.104], [3.216, 5.516, 9.994], [1.559, 8.233, 10.042], [4.769, 8.302, 10.024], [1.574, 2.769, 10.082], [3.196, -0.005, 10.075], [4.795, 2.762, 10.069], [6.357, 5.539, 10.073], [0.014, 11.051, 10.097], [1.59, 10.083, 10.632], [1.608, 4.629, 10.612], [3.193, 7.349, 10.635], [3.204, 1.856, 10.698], [6.311, 7.381, 10.789], [6.362, 1.841, 10.795], [4.813, 10.103, 10.79], [4.778, 4.607, 10.786], [3.84, 3.648, 13.006], [3.882, 11.0, 13.0], [2.151, 5.488, 13.019], [2.176, 9.148, 13.045], [3.775, 7.316, 13.066], [6.019, 9.049, 13.058], [2.124, 1.808, 13.154], [5.966, 5.552, 13.129], [6.017, 1.813, 13.35], [1.337, 7.311, 14.567], [1.386, 10.944, 14.58], [1.368, 3.709, 14.589], [5.351, 10.918, 14.951], [5.336, 3.738, 14.958], [5.343, 7.318, 14.997], [3.532, 1.8, 15.31], [3.443, 5.494, 15.376], [3.457, 9.144, 15.367], [0.337, 5.488, 16.586], [0.334, 9.154, 16.561], [0.29, 1.8, 16.495], [2.187, 3.611, 16.906], [2.18, 7.324, 16.898], [2.187, 11.04, 16.898], [4.579, 3.646, 17.309], [4.571, 7.318, 17.326], [4.581, 10.995, 17.297], [0.69, 3.622, 18.837], [0.693, 7.326, 18.845], [0.688, 11.012, 18.83], [5.385, 5.487, 18.836], [5.39, 9.166, 18.817], [5.393, 1.788, 18.822], [2.851, 5.48, 18.822], [2.848, 9.172, 18.796], [2.868, 1.78, 18.829], [4.555, 3.625, 20.31], [4.562, 7.356, 20.342], [4.57, 10.98, 20.353], [2.169, 3.659, 20.788], [2.177, 7.312, 20.798], [2.177, 10.995, 20.783], [0.285, 5.501, 21.092], [0.348, 9.146, 21.091], [0.341, 1.788, 21.125], [3.462, 5.515, 22.241], [3.429, 9.12, 22.35], [3.45, 1.794, 22.272], [5.364, 3.749, 22.602], [5.34, 7.362, 22.696], [5.361, 10.81, 22.665], [1.368, 3.766, 23.123], [1.355, 7.266, 23.15], [1.383, 10.896, 23.135], [3.812, 3.82, 24.494], [3.756, 7.179, 24.595], [3.913, 10.973, 24.644], [2.041, 5.425, 25.042], [2.188, 9.09, 24.709], [2.245, 1.816, 24.471], [6.025, 5.537, 24.568], [6.066, 9.044, 24.789], [5.878, 1.789, 24.072]]}, "structure_relaxed_in_r2scan": {"lattice_angstrom": [[6.377, 0.0, 0.0], [0.0, 11.045, 0.0], [-2.192, 0.331, 41.214]], "species": ["Pd", "Pd", "Ge", "Ge", "Ge", "Pd", "Pd", "Pd", "Pd", "Pd", "Pd", "Pd", "Ge", "Ge", "Pd", "Pd", "Ge", "N", "N", "N", "N", "N", "N", "N", "N", "Ga", "Ga", "Ga", "Ga", "Ga", "Ga", "Ga", "Ga", "N", "N", "N", "N", "N", "N", "N", "N", "Ga", "Ga", "Ga", "Ga", "Ga", "Ga", "Ga", "Ga", "N", "N", "N", "N", "N", "N", "N", "N", "Ga", "Ga", "Ga", "Ga", "Ga", "Ga", "Ga", "Ga", "N", "N", "N", "N", "N", "N", "N", "N", "Ga", "Ga", "Ga", "Ga", "Ga", "Ga", "Ga", "Ga", "N", "N", "N", "N", "N", "N", "N", "N", "Ga", "Ga", "Ga", "Ga", "Ga", "Ga", "Ga", "Ga", "N", "N", "N", "N", "N", "N", "N", "N", "Ga", "Ga", "Ga", "Ga", "Ga", "Ga", "Ga", "Ga", "N", "N", "N", "N", "N", "N", "N", "N", "Ga", "Ga", "Ga", "Ga", "Ga", "Ga", "Ga", "Ga", "N", "N", "N", "N", "N", "N", "N", "N", "Ga", "Ga", "Ga", "Ga", "Ga", "Ga", "Ga", "Ga", "N", "N", "N", "N", "N", "N", "N", "N", "Ga", "Ga", "Ga", "Ga", "Ga", "Ga", "Ga", "Ga", "Pd", "Pd", "Ge", "Ge", "Pd", "Pd", "Ge", "Pd", "Pd", "Pd", "Pd", "Pd", "Ge", "Ge", "Ge", "Pd", "Pd", "Pd", "Pd", "Pd", "Pd", "Ge", "Ge", "Ge", "Pd", "Pd", "Pd", "Pd", "Pd", "Pd", "Ge", "Ge", "Ge", "Pd", "Pd", "Pd", "Pd", "Pd", "Pd", "Ge", "Ge", "Ge", "Pd", "Pd", "Pd", "Pd", "Pd", "Pd", "Ge", "Ge", "Ge", "Pd", "Pd", "Pd", "Pd", "Pd", "Pd", "Ge", "Ge", "Ge", "Pd", "Pd", "Pd"], "cartesian_positions_angstrom": [[3.113, 2.923, -15.28], [3.629, 10.837, -15.154], [1.279, 6.865, -14.789], [1.267, 10.747, -14.471], [0.939, 3.96, -14.645], [3.818, 6.911, -14.57], [6.004, 8.768, -14.468], [6.081, 1.728, -14.622], [4.851, 4.265, -13.833], [1.989, 8.366, -12.876], [0.601, 5.669, -12.822], [2.146, 3.0, -12.716], [3.053, 5.399, -12.59], [4.551, 2.089, -12.59], [2.977, 0.056, -12.608], [-0.483, 10.904, -12.687], [4.425, 8.784, -12.573], [4.799, 2.684, -10.748], [3.212, 5.526, -10.707], [1.611, 8.297, -10.697], [4.744, 8.326, -10.736], [0.028, 5.536, -10.706], [6.351, 11.03, -10.594], [1.642, 2.777, -10.617], [3.168, 0.015, -10.513], [0.011, 7.376, -10.157], [4.845, 4.577, -10.154], [0.063, 1.823, -10.079], [3.165, 7.386, -10.059], [1.568, 10.108, -10.056], [1.571, 4.596, -10.038], [3.173, 1.841, -9.963], [4.77, 10.164, -9.965], [4.791, 4.586, -8.164], [6.366, 7.374, -8.15], [3.196, 7.356, -8.107], [6.389, 1.847, -8.095], [1.604, 4.614, -8.084], [1.586, 10.118, -8.067], [3.204, 1.849, -8.026], [4.779, 10.116, -8.031], [6.372, 5.536, -7.503], [1.584, 8.276, -7.478], [0.005, 0.005, -7.449], [3.209, 5.514, -7.481], [1.596, 2.772, -7.45], [4.789, 8.271, -7.456], [4.805, 2.768, -7.455], [3.175, 11.038, -7.438], [0.0, 0.005, -5.492], [3.186, 11.046, -5.484], [1.595, 2.768, -5.495], [6.376, 5.526, -5.53], [4.791, 2.77, -5.499], [3.198, 5.521, -5.518], [1.594, 8.277, -5.512], [4.784, 8.279, -5.5], [4.783, 10.124, -4.873], [1.592, 10.12, -4.873], [6.381, 1.844, -4.868], [4.789, 4.608, -4.874], [3.192, 1.846, -4.874], [1.595, 4.61, -4.882], [6.378, 7.36, -4.875], [3.188, 7.361, -4.877], [4.783, 10.125, -2.917], [1.594, 10.125, -2.917], [6.377, 1.841, -2.917], [4.783, 4.602, -2.917], [3.188, 1.841, -2.917], [1.594, 4.602, -2.917], [6.377, 7.363, -2.917], [3.188, 7.363, -2.917], [0.0, 0.0, -2.277], [3.188, 11.045, -2.277], [1.594, 2.761, -2.277], [6.377, 5.522, -2.277], [4.783, 2.761, -2.277], [3.188, 5.522, -2.277], [1.594, 8.284, -2.277], [4.783, 8.284, -2.277], [0.0, 0.0, -0.32], [3.188, 11.045, -0.32], [1.594, 2.761, -0.32], [6.377, 5.522, -0.32], [4.783, 2.761, -0.32], [3.188, 5.522, -0.32], [1.594, 8.284, -0.32], [4.783, 8.284, -0.32], [4.783, 10.125, 0.32], [1.594, 10.125, 0.32], [6.377, 1.841, 0.32], [4.783, 4.602, 0.32], [3.188, 1.841, 0.32], [1.594, 4.602, 0.32], [6.377, 7.363, 0.32], [3.188, 7.363, 0.32], [4.783, 10.125, 2.277], [1.594, 10.125, 2.277], [6.377, 1.841, 2.277], [4.783, 4.602, 2.277], [3.188, 1.841, 2.277], [1.594, 4.602, 2.277], [6.377, 7.363, 2.277], [3.188, 7.363, 2.277], [0.0, 0.0, 2.917], [3.188, 11.045, 2.917], [1.594, 2.761, 2.917], [6.377, 5.522, 2.917], [4.783, 2.761, 2.917], [3.188, 5.522, 2.917], [1.594, 8.284, 2.917], [4.783, 8.284, 2.917], [0.0, 0.003, 4.876], [3.183, 11.05, 4.879], [1.591, 2.762, 4.877], [6.373, 5.523, 4.865], [4.778, 2.756, 4.874], [3.183, 5.522, 4.871], [1.588, 8.291, 4.87], [4.778, 8.293, 4.869], [4.781, 10.135, 5.511], [1.591, 10.129, 5.52], [6.374, 1.842, 5.518], [4.782, 4.598, 5.498], [3.183, 1.844, 5.524], [1.586, 4.603, 5.509], [6.37, 7.365, 5.492], [3.183, 7.368, 5.494], [4.782, 4.594, 7.443], [3.178, 7.369, 7.44], [6.357, 7.364, 7.436], [4.782, 10.144, 7.467], [6.372, 1.841, 7.476], [3.176, 1.846, 7.489], [1.576, 4.607, 7.465], [1.59, 10.123, 7.486], [1.571, 8.262, 8.081], [3.194, 5.52, 8.059], [4.774, 8.297, 8.074], [3.189, 0.002, 8.125], [1.576, 2.77, 8.122], [6.35, 5.536, 8.098], [6.373, 0.009, 8.131], [4.781, 2.768, 8.119], [3.21, 5.521, 9.99], [1.541, 8.227, 10.034], [4.749, 8.314, 10.008], [1.567, 2.795, 10.094], [3.177, 0.0, 10.107], [4.789, 2.768, 10.073], [6.338, 5.557, 10.058], [0.008, 11.055, 10.102], [1.569, 10.064, 10.669], [1.587, 4.663, 10.64], [3.173, 7.354, 10.634], [3.189, 1.872, 10.73], [6.283, 7.391, 10.803], [6.361, 1.847, 10.821], [4.811, 10.102, 10.819], [4.774, 4.624, 10.812], [3.843, 3.587, 12.987], [3.869, 11.014, 13.01], [2.169, 5.465, 13.024], [2.188, 9.135, 13.069], [3.83, 7.309, 13.023], [6.044, 9.071, 13.023], [2.087, 1.798, 13.206], [5.971, 5.502, 13.161], [6.013, 1.794, 13.347], [1.351, 7.292, 14.542], [1.391, 10.926, 14.601], [1.378, 3.711, 14.609], [5.354, 10.916, 14.966], [5.346, 3.692, 14.977], [5.369, 7.332, 15.003], [3.515, 1.791, 15.339], [3.489, 5.48, 15.33], [3.466, 9.136, 15.36], [0.327, 5.483, 16.561], [0.357, 9.137, 16.553], [0.311, 1.799, 16.513], [2.21, 3.62, 16.903], [2.198, 7.286, 16.88], [2.212, 11.036, 16.898], [4.587, 3.64, 17.321], [4.578, 7.312, 17.321], [4.596, 10.991, 17.305], [0.707, 3.622, 18.833], [0.701, 7.315, 18.829], [0.71, 11.006, 18.822], [5.408, 5.478, 18.83], [5.405, 9.161, 18.811], [5.412, 1.782, 18.83], [2.868, 5.479, 18.84], [2.864, 9.161, 18.78], [2.892, 1.782, 18.839], [4.572, 3.633, 20.317], [4.546, 7.334, 20.314], [4.568, 10.976, 20.353], [2.192, 3.664, 20.778], [2.169, 7.313, 20.8], [2.185, 10.968, 20.792], [0.29, 5.504, 21.106], [0.31, 9.149, 21.077], [0.362, 1.767, 21.106], [3.413, 5.531, 22.315], [3.471, 9.111, 22.362], [3.461, 1.784, 22.274], [5.336, 3.729, 22.609], [5.334, 7.316, 22.643], [5.355, 10.821, 22.674], [1.357, 3.696, 23.084], [1.326, 7.366, 23.152], [1.376, 10.874, 23.136], [3.805, 3.79, 24.538], [3.811, 7.251, 24.597], [3.903, 10.978, 24.655], [2.08, 5.48, 24.815], [2.2, 9.11, 24.755], [2.245, 1.8, 24.444], [6.03, 5.519, 24.492], [6.083, 9.117, 24.839], [5.886, 1.783, 24.087]]}}], "run_times": ["structure search with the learned potential PET-MAD, 2 runs (108 to 224 atoms): 705 to 1,152 s each on 16 vCPUs (AMD EPYC).", "r²SCAN relaxation in our DFT code, 2 runs (108 to 224 atoms): 65 to 365 s each on 16 vCPUs (AMD EPYC).", "r²SCAN single point in our DFT code (108 atoms): 456 s on 16 vCPUs (AMD EPYC).", "r²SCAN single point in our DFT code (224 atoms): 312 s on 16 vCPUs (AMD EPYC)."]}